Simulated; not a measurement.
{"formula": "MgTiO3", "space_group": "R3c", "property": "point defect", "of": {"defect": "F on O's site"}, "method": {"name": "HSE06 supercell at one k-point, with the atoms held where r²SCAN left them after a search in PBEsol, and corrected for its size", "program": "VASP 6.6.1, with our DFT code for the band gap and the permittivities, and pydefect 0.10.1 for the correction", "known_error": "Twenty donors' levels were 0.13 eV from measured ones on average, but the eight deeper than 0.1 eV were 0.3 off and the worst 1.2."}, "notes": ["Charges from +1 to −1 were calculated, in a supercell of 80 atoms whose images lie 10.1 Å apart. There, at one mean-value k-point, away from Γ, VASP relaxed eight defect structures with PBEsol, and then, with r²SCAN, the best at each charge that the defect held. A relaxation stops, often at its first step in the second functional, once it is predicted to gain under 4 meV more in the first or 8 meV in the second, and that gain is counted. One that runs out of steps may have up to 50 meV left. The size correction (after Kumagai and Oba) uses a static permittivity of 17 to 24 by axis.", "Only the nearest neighbours are listed, so longer bonds may be left out.", "In such a compound of Ti, HSE06's gap may be too wide as well as too narrow, and the levels' depths err with it.", "The remaining notes are on the crystal's structure and ground state.", "In a wide-gap oxide of Ti, V, Nb, Ta, Mo or W, the gap in r²SCAN is typically 0 to 15% below the measured edge of absorption, by our tests."], "caution": "Some of these results are doubtful; see the notes after them.", "values": {"host_band_gap_eV": 5.11, "stable_charges": [1, 0], "further_charges_may_be_stable": true, "transition_levels": [{"charges": "+1/0", "above_valence_band_eV": 4.14, "below_conduction_band_eV": 0.97}]}, "structure": {"cell": {"a": 5.069, "c": 13.74}, "sites": [["Mg", "6a", 0, 0, 0], ["Ti", "6a", 0, 0, 0.2141], ["O", "18b", 0.0426, 0.3465, 0.2735]], "relaxed_in": "r²SCAN", "starting_structure": "a calculated one from the Materials Cloud three-dimensional crystals database, as copied in the data set Massive Atomic Diversity"}, "ground_state": {"method": "r²SCAN", "program": "our DFT code", "energy_above_hull_meV_per_atom": 21, "magnetic_order": "none"}, "notes_on_the_results": {"notes": ["VASP then ran HSE06 on two of the defect's structures and on the perfect cell, with the atoms held. Those are the states that were stable in r²SCAN or might become so, and the hybrid hasn't tested any other charge. The valence-band top is the perfect cell's highest level, moved by r²SCAN's step from its k-point to the true top, and the gap of 5.1 eV is HSE06's by our DFT code.", "As the Fermi level rises through the gap, the defect's charge goes from +1 to 0. (+1/0) lies 4.14 eV above the valence-band top and 0.97 eV below the conduction-band bottom. No negative state was found to be stable in the gap (but no starting structure put a second electron into the first one's distortion).", "Counting from the valence-band top, the study from r²SCAN's energies, in the same gap, has (+1/0) at 4.12 eV. That study's energy at a charge of 0 isn't plain r²SCAN's, whose self-interaction tends to spread a carrier. The trapped electron's energy is taken from its orbital, as calculated in the same structure without that carrier.", "At a charge of +1, it has 2 Mg at 2.05 to 2.21 Å and 2 Ti at 2.08 to 2.31 Å, where O had 2 Ti at 1.85 to 2.14 Å and 2 Mg at 2.05 to 2.14 Å. At a charge of 0, with one unpaired electron and 88% of the atoms' spin on one Ti, it has 2 Mg at 2.02 to 2.20 Å and 2 Ti at 2.10 to 2.22 Å, where O had 2 Ti at 1.85 to 2.14 Å and 2 Mg at 2.05 to 2.14 Å.", "With self-interaction taken out, the study in r²SCAN traps an electron 0.99 eV from the conduction-band bottom, at a charge of 0. Methods can differ by half an eV or more on such a carrier, even on one structure.", "At a charge of −1 the extra electrons spread widely from each of the search's usual starting structures that settled in PBEsol, whose conduction band lies too low. So four distorted starting structures were relaxed again at a k-point where that band lies 0.09 eV higher. None gave a settled structure with those electrons localised in the gap. A DX centre isn't ruled out.", "The remaining notes are on the crystal's structure and ground state.", "The crystal lies 21 meV per atom above another structure of this formula, a measured one (COD 9003758) in space group R-3."]}, "run_times": {"this_property": ["Our DFT code, r²SCAN single point (10 atoms, 108 k-points): 6 s on 4 vCPUs (AMD EPYC).", "Our DFT code, HSE06 single point with band energies (10 atoms, 4×4×4 k-mesh, bands at 4 k-points): 18 s on 16 vCPUs (AMD EPYC).", "Our DFT code, r²SCAN single point with band energies (10 atoms, 6×6×6 k-mesh, bands at 4 k-points): 10 s on 4 vCPUs (AMD EPYC).", "Our DFT code, r²SCAN DFPT Γ-point phonons, permittivity and Born charges with their ground state (10 atoms, 108 k-points, further k-points of its own for the field's response): 14 s on 16 vCPUs (AMD EPYC).", "pydefect, finite-size charge corrections, 12 runs: 2 to 3 s each on 4 vCPUs (AMD EPYC), summing to 33 s.", "Its runs, timed or not, include those on the perfect crystal, and the semilocal search for the defect's structures."]}}